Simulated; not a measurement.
{"formula": "SrPtRuO6", "space_group": "P312", "property": "magnetic moments under pressure", "method": {"name": "r²SCAN, from cells of slightly less and more volume with the shape and atoms relaxed, at 0 K", "program": "dft", "known_error": "In our tests of r²SCAN on three strongly magnetic metals, the net moment's fall with pressure was within 12% of the measured one in two of them, but three times too small in YFe₂, and in 29 crystals whose d ln m/d ln V was 1 or more, another meta-GGA found no magnetic order in half, and typically differed by a factor of two in the rest."}, "notes": ["The values leave out spin–orbit coupling.", "The remaining notes are on the crystal's structure and ground state.", "Without a U, r²SCAN can turn an insulating oxide or halide with moments into a metal.", "The magnetic orders were compared without spin–orbit coupling, which is strong on Ru, and can change which is lowest.", "r²SCAN can give a metal moments that are too large, or that the real one lacks, and can choose the wrong order."], "caution": "The crystal's structure or ground state is in some doubt; see the notes after the results.", "values": {"log_moment_slope_with_log_volume": 0.14, "hydrostatic_bulk_modulus_GPa": 90.2}, "structure": {"cell": {"a": 5.238, "c": 5.268}, "sites": [["Sr", "1a", 0, 0, 0], ["Pt", "1d", "1/3", "2/3", 0.5], ["Ru", "1f", "2/3", "1/3", 0.5], ["O", "6l", 0.381, 0.0072, 0.2985]], "relaxed_in": "r²SCAN", "starting_structure": "a calculated one from the Alexandria database"}, "ground_state": {"method": "r²SCAN", "program": "dft", "energy_above_hull_meV_per_atom": 34, "magnetic_order": "ferromagnetic"}, "notes_on_the_results": {"notes": ["With 2% less and more volume (steps of 0.02 in ln V), and the shape and atoms relaxed, in the same magnetic order, the pressure changes by +1.88 and −1.73 GPa, which is a bulk modulus of 90.2 GPa. Each 1% of volume changes a by 0.13% and c by 0.75%.", "The integral of the spin density's size, which is 0.26 μB per atom, changes by −0.30% when squeezed and by +0.28% when stretched, so d ln m/d ln V is 0.14. The net moment doesn't change.", "The remaining notes are on the crystal's structure and ground state.", "The Ru ions lie on a symmetry axis and, by a rough count from the net moment, may have their d level partly filled. Uniform strains that split it led to no clearly lower state, but no run started from a Jahn–Teller distortion that alternates from ion to ion. So r²SCAN could have missed a gap that needs such a distortion, or an order of the orbitals or charges."]}, "run_times": {"this_property": ["r²SCAN relaxation in a fixed cell, 5 runs (9 atoms, 10×10×10 k-mesh, spin-polarised): from 19 s (1 step) to 42 s (4 steps) on 16 vCPUs (AMD EPYC), summing to 2.3 min."]}}